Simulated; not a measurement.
{"what": "The passage of one Re atom through monolayer 1H-MoTe₂ with O in place of one Te of the upper face.", "series": ["Metals through monolayer 1H-MoTe₂ with O in place of one Te of the upper face (the metal changes)", "Re through openings in monolayer 1H-MoTe₂ (the opening changes)", "Re through sheets with O in place of one chalcogen of the upper face (the sheet changes)"], "method": "Plane-wave PAW DFT in our DFT code, with a smooth cutoff about 540 eV, Gaussian smearing of 0.01 eV, a dipole correction and a search for lower electronic states at each minimum and top. Structures, and every value that names no other method, are from r²SCAN+rVV10 on Γ alone, at its own lattice constant. The values of HSE06+rVV10, rev-vdW-DF2, RPBE are single points at those structures, and not their own minima or saddles. HSE06's rVV10 has our DFT code's own fitted damping. RPBE has no dispersion. Each value under energies includes the change that r²SCAN+rVV10 gave on a Γ-centred 3×3 k-mesh. The periodic cell is neutral, with one guest, and the sheet free-standing, with no substrate, metal film or field. Energies are static, with no zero-point or thermal terms, and with collinear spin and no spin–orbit coupling.", "search": "The learned potential PET-MAD-S 1.6 proposed the structures: it dropped the atom on up to ten spots of each face (or of one, where they're alike) and put it at 16 random places in the sheet, all within 2.6 Å of the defect's middle, and relaxed 10 ways through, of which 2 had their minima relaxed in DFT. The minima and tops given here were then relaxed in r²SCAN+rVV10, with every atom free and the cell fixed, the tops by a climbing elastic band. The atom was also dropped into the widest channel, and straight over the potential's best landing, in r²SCAN+rVV10 itself. The path is the lowest over all those hops, which may be joined through copies by symmetry. Hops that looked far lower than the highest weren't climbed. No path was tried on which the atom stays behind in place of one of the sheet's, so a lower route may exist.", "lab_check": "The barriers are unchecked, as we found no measured one for a metal's passage through a known opening. Against related measurements, mostly on supported sheets or bulk crystals, r²SCAN+rVV10 missed two of our marks. Taking a top under the free atom's energy plus 0.3 eV as passable, it gave 4 of 5 reported outcomes (3 of them inferred with DFT's help), but not the only one that was blocked, Au at bilayer silica. For K on graphene it gave a binding 46% (0.46 eV) stronger, and a height just over 7% lower, than those on graphite, against marks of 25% and 7%. It met our marks on 6 bond lengths in graphene's holes (1.2% off on average; 4 are EXAFS fits of N-doped carbon powders) and on adatoms' sites and magnetism (5 of 6 right, but not Co's site).", "known_errors": "The search can miss a lower path or minimum. A second one, with other random starts and twice the effort, moved 5 of 58 random cases' barriers by over 0.1 eV: one down by 0.4 eV (53%), and four up by 8 to 14%. Another learned potential led DFT to a barrier over 0.1 eV lower in 2 of 27 (by 4 to 5%), and to such a deeper minimum in 1 of 28 (by 7% of its binding). Cells about twice as large moved 10 barriers by 0.05 eV on average (1.5% of their mean, but 45% of the smallest), and their binding energies by up to 7%, though the cases that depend most on the k-mesh weren't among them. In 4 cases VASP, on the same structures, differed by up to 0.02 eV in the barrier (at most 8%) and up to 0.13 eV in the binding energy (29% of that one).", "definitions": "A minimum counts if the guest has pulled none of the sheet's atoms from its place and lies within 3.4 Å of the defect's axis, or else only where no other was found. A landing is the lowest such one that an atom dropped from that side relaxed into, which can lie within the sheet, or at which the proposed paths stopped at over 2.3 Å from the middle on that side, if the way from there has the same top. A barrier is the path's top over that landing, so it leaves out the energy to get away again afterwards. The binding energy is the free atom's and the empty sheet's, less that of the deepest minimum that counts, which needn't lie on the path. A height is over the sheet's middle plane, as that lies about the atom. The solid metal is hcp Re.", "empty_sheet": {"cell": "Mo21O1Te41", "unstrained_lattice_constant_A": 3.54, "faces_are_alike": false, "widest_straight_channel_radius_to_the_nuclei_A": 1.92, "cell_moment_muB": {"r²SCAN+rVV10": 0.0, "HSE06+rVV10": 0.0, "rev-vdW-DF2": 0.0, "RPBE": 0.0}, "highest_filled_and_lowest_empty_level_from_the_upper_vacuum_eV": {"r²SCAN+rVV10": [-5.13, -4.0], "HSE06+rVV10": [-5.37, -3.89]}, "about": "This is the lowest form that was found from starts near the plain cut. One whose atoms have hopped to other sites could be lower.", "largest_move_as_the_opening_relaxed_A": 0.35}, "free_atom_moment_muB": {"r²SCAN+rVV10": 5.0, "HSE06+rVV10": 5.0, "rev-vdW-DF2": 5.0, "RPBE": 5.0}, "outcome": "In r²SCAN+rVV10 the opening holds the atom 3.5 eV more tightly than the perfect sheet does, so getting away costs more than passing.", "energies": {"barrier_from_above_eV": {"r²SCAN+rVV10": 1.22, "HSE06+rVV10": 1.71, "rev-vdW-DF2": 1.14, "RPBE": 1.01}, "barrier_from_below_eV": {"r²SCAN+rVV10": 0.17, "HSE06+rVV10": 0.15, "rev-vdW-DF2": 0.13, "RPBE": 0.17}, "binding_energy_eV": {"r²SCAN+rVV10": 4.96, "HSE06+rVV10": 5.28, "rev-vdW-DF2": 5.03, "RPBE": 3.81}, "top_over_the_free_atom_eV": {"r²SCAN+rVV10": -3.74, "HSE06+rVV10": -3.57, "rev-vdW-DF2": -3.89, "RPBE": -2.8}, "deepest_minimum_over_the_solid_metal_eV": {"r²SCAN+rVV10": 3.0}, "top_over_the_solid_metal_eV": {"r²SCAN+rVV10": 4.22}, "deepest_minimum_over_an_adatom_on_the_perfect_sheet_eV": {"r²SCAN+rVV10": -3.48, "HSE06+rVV10": -4.02, "rev-vdW-DF2": -3.5, "RPBE": -3.07}, "top_over_an_adatom_on_the_perfect_sheet_eV": {"r²SCAN+rVV10": -2.26, "HSE06+rVV10": -2.31, "rev-vdW-DF2": -2.36, "RPBE": -2.06}}, "agreement": {"barrier_from_above": "The 4 functionals span 0.70 eV (57% of r²SCAN+rVV10's value), and agree on the sign.", "binding_energy": "The 4 functionals span 1.47 eV (30% of r²SCAN+rVV10's value), and agree on the sign.", "top_over_the_free_atom": "The 4 functionals span 1.09 eV (29% of r²SCAN+rVV10's value), and agree on the sign."}, "rates": {"about": "log₁₀ of the passages a second of an atom at the upper landing, by Arrhenius's law with an assumed, and not calculated, attempt frequency of 10¹³ per second. It leaves out getting away on the far side, and the atom's leaving by easier ways.", "at_100_C": {"r²SCAN+rVV10": -3.5, "HSE06+rVV10": -10.1, "rev-vdW-DF2": -2.4, "RPBE": -0.6, "spread_in_decades": 9.5}, "at_400_C": {"r²SCAN+rVV10": 3.9, "HSE06+rVV10": 0.2, "rev-vdW-DF2": 4.5, "RPBE": 5.4, "spread_in_decades": 5.2}}, "landing_from_above": {"height_A": -0.02, "nearest_neighbours_A": {"O": [2.15], "Mo": [2.54, 2.67, 2.69], "Te": [2.66, 2.69, 2.74, 2.78, 2.81]}, "guest_hirshfeld_moment_muB": 0.28, "guest_bader_charge_e": 0.29, "sheet_bonds_opened": ["Mo–Te from 2.76 to 3.99 Å", "Mo–Te from 2.73 to 4.05 Å"], "sheet_bonds_made": ["Mo–Te from 4.30 to 2.87 Å", "Mo–Te from 4.33 to 2.86 Å", "Mo–Mo from 3.53 to 2.68 Å"], "largest_move_of_a_sheet_atom_A": 1.45, "cell_moment_muB": {"r²SCAN+rVV10": 1.0, "HSE06+rVV10": 1.0, "rev-vdW-DF2": 1.0, "RPBE": 1.0}, "highest_filled_and_lowest_empty_level_from_the_upper_vacuum_eV": {"r²SCAN+rVV10": [-4.48, -4.23], "HSE06+rVV10": [-4.75, -4.14]}}, "landing_from_below": {"height_A": -1.32, "nearest_neighbours_A": {"Mo": [2.19], "Te": [2.55, 2.55, 2.61]}, "guest_hirshfeld_moment_muB": 0.52, "guest_bader_charge_e": 0.15, "sheet_bonds_opened": ["Mo–Te from 2.74 to 3.53 Å", "Mo–Te from 2.73 to 4.06 Å", "Mo–Te from 2.73 to 4.07 Å"], "largest_move_of_a_sheet_atom_A": 1.04, "cell_moment_muB": {"r²SCAN+rVV10": 1.0, "HSE06+rVV10": 1.0, "rev-vdW-DF2": 1.0, "RPBE": 1.0}, "highest_filled_and_lowest_empty_level_from_the_upper_vacuum_eV": {"r²SCAN+rVV10": [-4.65, -4.1], "HSE06+rVV10": [-5.0, -3.96]}}, "top_of_the_path": {"height_A": -1.34, "nearest_neighbours_A": {"Mo": [2.18, 3.1, 3.16], "Te": [2.56, 2.57, 2.7]}, "guest_hirshfeld_moment_muB": 0.21, "guest_bader_charge_e": 0.08, "sheet_bonds_opened": ["Mo–Te from 2.74 to 3.70 Å", "Mo–Te from 2.73 to 3.68 Å", "Mo–Te from 2.73 to 4.28 Å"], "largest_move_of_a_sheet_atom_A": 1.17, "cell_moment_muB": {"r²SCAN+rVV10": 1.0, "HSE06+rVV10": 1.0, "rev-vdW-DF2": 1.0, "RPBE": 1.0}, "highest_filled_and_lowest_empty_level_from_the_upper_vacuum_eV": {"r²SCAN+rVV10": [-4.85, -4.43], "HSE06+rVV10": [-5.09, -4.31]}, "energy_of_bending_the_sheet_alone_eV": 5.18}, "path": {"about": "From above to below, in r²SCAN+rVV10, without the finer mesh. Energies count from the landing from above, and the images' include the smearing's entropy.", "steps": [{"minimum_eV": 0.0, "height_A": -0.02, "nearest_neighbours_A": {"O": [2.15], "Mo": [2.54, 2.67, 2.69], "Te": [2.66, 2.69, 2.74, 2.78, 2.81]}}, {"hop": "climbed", "top_eV": 0.87, "images_height_A": [-0.02, -0.12, -0.37, -0.45, -0.47], "images_eV": [0.0, 0.61, 0.83, 0.87, 0.81], "images_cell_moment_muB": [1.0, 1.0, 1.0, 1.0, 1.0]}, {"minimum_eV": 0.81, "height_A": -0.47, "nearest_neighbours_A": {"Mo": [2.48, 2.5, 2.56], "Te": [2.65, 2.69, 2.71, 2.75, 2.75]}}, {"hop": "climbed", "top_eV": 0.87, "images_height_A": [-0.47, -0.45, -0.4, -0.35, -0.73], "images_eV": [0.81, 0.87, 0.84, 0.79, 0.72], "images_cell_moment_muB": [1.0, 1.0, 1.0, 1.0, 1.0]}, {"minimum_eV": 0.72, "height_A": -0.73, "nearest_neighbours_A": {"Mo": [2.44, 2.77, 2.8], "Te": [2.63, 2.65, 2.71, 2.85, 2.99]}}, {"hop": "climbed", "top_eV": 1.28, "images_height_A": [-0.73, -0.92, -1.34, -1.48, -1.32], "images_eV": [0.72, 1.2, 1.28, 1.22, 1.16], "images_cell_moment_muB": [1.0, 1.0, 1.0, 1.0, 1.0]}, {"minimum_eV": 1.16, "height_A": -1.32, "nearest_neighbours_A": {"Mo": [2.19], "Te": [2.55, 2.55, 2.61]}}], "crosses_this_far_from_the_axis_A": 1.8}, "structures": {"about": "Cartesian positions in Å, from r²SCAN+rVV10, of the guest and of 24 of the sheet's atoms about its way.", "cell": [[15.928, 3.065, 0.0], [-10.619, 12.261, 0.0], [0.0, 0.0, 18.0]], "empty": ["Mo -1.58 0.92 -0.10", "O 0.00 0.00 0.85", "Te 0.00 0.00 -2.14", "Te -1.72 2.95 1.76", "Te -1.78 3.04 -1.80", "Mo 3.52 -2.03 -0.02", "Mo 1.58 0.91 -0.10", "Te 3.41 0.01 1.76", "Te 3.52 0.02 -1.80", "Mo 0.00 4.06 -0.02", "Te 1.72 2.94 1.76", "Te 1.78 3.03 -1.80", "Mo -1.74 -5.09 0.02", "Te -0.01 -6.12 1.84", "Te 0.00 -6.14 -1.77", "Mo -3.52 -2.03 -0.02", "Te -1.69 -2.96 1.76", "Te -1.75 -3.06 -1.80", "Te -3.40 0.02 1.76", "Te -3.52 0.02 -1.80", "Mo 1.74 -5.09 0.02", "Mo 0.00 -1.82 -0.10", "Te 1.69 -2.96 1.76", "Te 1.74 -3.06 -1.80"], "landing_from_above": ["Re 1.65 -0.65 -0.13", "Mo -1.95 0.62 -0.13", "O -0.20 -0.16 0.85", "Te -0.11 -0.10 -2.16", "Te -1.59 2.84 1.66", "Te -1.66 2.94 -1.72", "Mo 3.88 -2.14 -0.01", "Mo 0.35 1.69 -0.12", "Te 3.50 0.04 1.70", "Te 3.65 0.00 -1.76", "Mo 0.13 4.35 0.00", "Te 1.83 3.03 1.76", "Te 1.87 3.15 -1.78", "Mo -1.74 -5.05 0.01", "Te 0.03 -6.04 1.84", "Te 0.05 -6.08 -1.78", "Mo -3.60 -2.10 -0.04", "Te -1.87 -3.05 1.88", "Te -1.94 -3.18 -1.96", "Te -3.56 -0.11 1.85", "Te -3.72 -0.11 -1.95", "Mo 1.78 -5.06 0.03", "Mo -0.44 -2.09 -0.12", "Te 1.70 -2.82 1.65", "Te 1.78 -2.94 -1.71"], "landing_from_below": ["Re 0.00 -2.29 -1.15", "Mo -1.64 1.07 -0.10", "O 0.00 0.37 0.88", "Te 0.00 0.10 -2.21", "Te -1.73 3.03 1.77", "Te -1.80 3.10 -1.86", "Mo 3.54 -2.07 0.01", "Mo 1.64 1.08 -0.10", "Te 3.38 0.01 1.75", "Te 3.51 0.01 -1.76", "Mo 0.00 4.07 -0.05", "Te 1.74 3.03 1.76", "Te 1.80 3.10 -1.86", "Mo -1.83 -5.12 -0.08", "Te 0.00 -6.10 1.69", "Te 0.00 -6.15 -1.83", "Mo -3.55 -2.07 0.01", "Te -1.87 -3.18 1.92", "Te -2.18 -3.23 -2.08", "Te -3.39 0.01 1.75", "Te -3.51 0.00 -1.77", "Mo 1.83 -5.12 -0.08", "Mo 0.00 -1.56 0.91", "Te 1.86 -3.18 1.92", "Te 2.18 -3.24 -2.09"], "top_of_the_path": ["Re 0.63 -1.70 -1.14", "Mo -1.74 1.17 -0.05", "O -0.10 0.55 1.02", "Te -0.21 0.43 -2.26", "Te -1.75 3.13 1.80", "Te -1.86 3.21 -1.82", "Mo 3.51 -2.27 -0.12", "Mo 1.48 1.19 -0.18", "Te 3.22 -0.08 1.61", "Te 3.34 -0.09 -1.81", "Mo -0.01 4.14 -0.05", "Te 1.70 3.05 1.76", "Te 1.75 3.19 -1.92", "Mo -1.72 -5.18 -0.01", "Te 0.02 -6.19 1.80", "Te 0.01 -6.22 -1.81", "Mo -3.46 -2.00 0.02", "Te -1.72 -3.11 1.83", "Te -1.61 -3.03 -1.82", "Te -3.42 0.04 1.81", "Te -3.52 0.02 -1.77", "Mo 1.81 -5.27 -0.02", "Mo 0.13 -1.35 0.96", "Te 1.86 -3.25 1.87", "Te 2.12 -3.55 -2.13"]}, "run_times": ["relaxation with r²SCAN+rVV10 in our DFT code (3 atoms): 9 s on 8 vCPUs (AMD EPYC).", "starting structures, relaxed by the learned potential PET-MAD-S 1.6 (63 atoms): 37 s on 4 vCPUs (AMD EPYC).", "r²SCAN+rVV10 relaxations in our DFT code, with searches for lower electronic states, 18 runs (63 to 64 atoms): 151 to 7,942 s each on 16 vCPUs (AMD EPYC, Intel Xeon).", "a search for resting places and paths, by the learned potential PET-MAD-S 1.6 (64 atoms): 1,200 s on 8 vCPUs (AMD EPYC).", "r²SCAN+rVV10 climbing elastic band in our DFT code, with a search for lower electronic states at its top, 6 runs (64 atoms): 2,574 to 6,131 s each on 16 vCPUs (AMD EPYC 9755, Intel Xeon).", "single points in our DFT code, with searches for lower electronic states, by r²SCAN+rVV10, rev-vdW-DF2, RPBE, 5 runs (1 to 64 atoms): 138 to 2,528 s each on 16 vCPUs (AMD EPYC, Intel Xeon).", "HSE06+rVV10 single point in our DFT code, started from r²SCAN+rVV10's, with searches for lower electronic states, 4 runs (1 to 64 atoms): 16 to 107 s each on one H100.", "single points in our DFT code, with searches for lower electronic states, by r²SCAN+rVV10 (63 atoms): 489 s on 16 vCPUs (AMD EPYC 9755).", "HSE06+rVV10 single point in our DFT code, started from r²SCAN+rVV10's, with searches for lower electronic states (63 atoms): 50 s on one H200.", "r²SCAN+rVV10 relaxation of the solid metal in our DFT code (2 atoms): 21 s on 8 vCPUs (AMD EPYC 9755)."]}